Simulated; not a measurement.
{"formula": "Sc4CSb2", "space_group": "I4/mmm", "property": "surface energy and work function", "of": {"face": "(1 0 3)", "termination": "half a plane of Sc, with Sc at 0.12 Å and Sb at 1.43 Å beneath it as cut"}, "method": {"name": "r²SCAN on a slab", "program": "dft", "known_error": "In our r²SCAN tests on four faces of Fe and Ni, work functions were 0.25 to 1.0 eV too low, and Fe's mean surface energy matched measurement; other magnets' are untested."}, "notes": ["The slab was started in the crystal's magnetic order, and no other was tried at the face.", "The surface stress is rough: in our test on one face of a metal, it went from 0.8 to 1.9 N/m with the mesh and the thickness.", "The cut leaves half of one plane on each side, and a face that ends in a whole plane can have very different values.", "The cut breaks 22.6 Sc–Sb (2.99 to 3.14 Å), 9.0 Sc–Sc (3.14 to 3.19 Å) and 2.3 Sc–C (2.22 Å) bonds per nm², for the two new faces together.", "The slab is bare and stoichiometric. A learned potential (PET-OMat) chose its cut and starting positions, from which r²SCAN relaxed it. A reconstruction may have been missed, and no other thickness was tried.", "The values leave out spin–orbit coupling."], "caution": "The crystal's structure or ground state is in some doubt; see the notes after the results.", "structure": {"cell": {"a": 4.441, "c": 14.855}, "sites": [["Sc", "4c", 0, 0.5, 0], ["Sc", "4e", 0, 0, 0.1542], ["C", "2a", 0, 0, 0], ["Sb", "4e", 0, 0, 0.3555]], "relaxed_in": "r²SCAN", "starting_structure": "a calculated one from the Open Quantum Materials Database", "slab": {"atoms": 56, "thickness_A": 13.2, "surface_cell": {"a": 8.88, "b": 10.22, "gamma": 102.5}}}, "values": {"surface_energy_J_per_m2": 1.24, "work_function_eV": 3.01, "tensile_surface_stress_averaged_over_directions_N_per_m": 0.1, "outer_atoms_move_out_from_slab_middle_A": {"Sc": -0.14}}, "ground_state": {"method": "r²SCAN", "program": "dft", "energy_above_hull_meV_per_atom": 0, "magnetic_order": "ferromagnetic", "kind_of_order_is_decided_in_this_method": false}, "notes_on_the_results": {"notes": ["Another cut of this face gives 1.2 J/m², as the mean of its two sides.", "The remaining notes are on the crystal's structure and ground state.", "The magnetic order is undecided, since the lowest states are too close to rank with confidence. DFT often gives a metal weak moments that the real one lacks, so this one's may not be real."]}, "run_times": {"this_property": ["The learned potential PET-OMat, first guess at the structure, which DFT may not use (7 atoms): 10 s on 4 vCPUs (AMD EPYC).", "The learned potential PET-OMat, screening and relaxations of candidate slabs, 3 runs (at most 96 atoms): from 40 s (1 face) to 2.6 min (13 faces) on 16 vCPUs (AMD EPYC), summing to 4.2 min.", "r²SCAN relaxation in a fixed cell (14 atoms, 81 k-points, spin-polarised, cell with vacuum, 4 steps): 47 s on 4 vCPUs (AMD EPYC 9R45).", "r²SCAN relaxation in a fixed cell, 4 runs (spin-polarised, cell with vacuum, 5 steps): from 4.3 min (21 atoms, 45 k-points) to 12 min (42 atoms, 25 k-points) on 16 vCPUs (Intel Xeon), summing to 28 min.", "r²SCAN single point, 2 runs (spin-polarised): 86 s (7 atoms, 1,521 k-points) and 1.7 min (14 atoms, 169 k-points, cell with vacuum) on 4 vCPUs.", "r²SCAN single point, 8 runs (spin-polarised): from 82 s (7 atoms, 1,456 k-points) to 14 min (56 atoms, 42 k-points, cell with vacuum) on 16 vCPUs (Intel Xeon), summing to 48 min.", "Together these used 22 vCPU-hours.", "These runs were for 5 cuts of its faces together."]}}